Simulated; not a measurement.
{"material": "amorphous Sb₁₈Se₈₂", "family": "infrared chalcogenide glasses", "design": {"base": "Se", "second": "Sb", "second_percent": 18, "third": null, "third_percent": 0, "fourth": null, "fourth_percent": 0}, "nominal_atomic_percent": {"Sb": 18.0, "Se": 82.0}, "method": "One cell of this glass. A learned potential (a NEP) made a melt of about 100 atoms at 1400 K. The DFT code then cooled it on r²SCAN+rVV10's own forces, from 1200 to 300 K at 14 K/ps under 0.3 GPa, at Γ, with large-core PAW datasets, a cutoff of 300 eV, a smearing of 0.15 eV, steps of 10 fs and a loose convergence of the electrons. It then relaxed the atoms and the volume at 0 K, with its usual datasets. One cell's values scatter about the glass's. The load was chosen to bring six trial glasses near their measured densities when a learned potential cooled them. So fast a quench leaves more disorder than a real glass has, and the composition may really crystallise or unmix. The DFT code calculated the cells in r²SCAN+rVV10 at Γ, without spin. A cell counts as relaxed if no force is over 0.15 eV/Å. A learned potential proposes how the ions follow a strain or a field, and directions in which it slides are pinned. That can leave one cell's modulus a fifth too high. The moduli are Voigt's averages, an upper bound. Neighbours are counted within 0.4 Å of the sum of their covalent radii but not across four-membered rings, and their means are over the atoms. The mean bond length averages each kind of bond's median. The formation energy is from the elements' crystals, in the same build and at the same cutoff but on their own k-meshes, with no correction. The electrons' responses are plain r²SCAN's. ε∞ and the Born charges are by perturbation theory, on a shifted 2×2×2 mesh. The spectrum is the DFT code's, of independent electrons on a 2×2×2 mesh, with the empty bands raised by HSE06's shift. Tauc's line is fitted where α is 100,000 to 400,000 per cm. The index is at 1550 nm, from that spectrum alone. The index leaves out the defects' absorption, below the Tauc gap or under 0.25 eV in r²SCAN. From that cut up to the foot of the range of Tauc's fit, or to 0.2 eV above the cut if that is higher, ε₂ is capped by a curve of Tauc's form, (1 − cut/E)², which is scaled to meet the spectrum there, so that ε₂ falls to zero with no step. That shape is a choice. The cut, and the share of ε₂ that the cap keeps, are the whole glass's. A nearly gapless cell's index can be a fifth from the others'.", "check_against_measurements": "None of these values has been checked against measurements.", "atoms_in_the_cell": {"Sb": 18, "Se": 82}, "density_g_per_cm3": 4.574, "youngs_modulus_gpa": null, "mean_coordination": 2.18, "mean_bond_length_angstrom": 2.486, "formation_energy_ev_per_atom": -0.024, "static_dielectric_constant": 10.396, "refractive_index": 2.781, "tauc_gap_ev": 1.523, "bulk_modulus_gpa": null, "shear_modulus_gpa": null, "electronic_dielectric_constant": 7.879, "hse06_gap_between_levels_at_gamma_ev": 1.744, "failures": [], "structure_relaxed_by_dft": {"cubic_cell_side_angstrom": 14.653, "positions_angstrom": {"Sb": [[4.904, 7.552, 0.787], [2.113, 5.325, 2.084], [13.811, 8.168, 5.911], [3.417, 13.006, 10.437], [13.691, 0.472, 12.156], [10.633, 2.792, 9.626], [11.973, 12.417, 9.071], [6.524, 6.701, 4.379], [10.615, 1.968, 4.124], [4.93, 3.293, 10.716], [4.422, 0.981, 7.25], [14.058, 6.388, 12.803], [11.599, 13.256, 5.029], [6.807, 11.109, 14.348], [10.713, 8.664, 8.092], [1.298, 12.899, 6.205], [13.21, 5.869, 9.328], [8.657, 3.809, 1.454]], "Se": [[2.012, 9.891, 2.34], [14.263, 5.024, 1.315], [2.102, 0.003, 7.952], [9.613, 6.649, 9.345], [2.039, 8.839, 12.369], [9.883, 5.613, 2.862], [11.826, 5.807, 11.571], [7.999, 7.057, 7.624], [3.55, 1.965, 5.004], [2.995, 6.071, 14.431], [14.432, 2.416, 3.571], [5.269, 13.967, 2.11], [13.799, 12.152, 14.561], [4.518, 2.614, 0.441], [11.296, 7.517, 5.828], [9.309, 4.243, 4.696], [2.102, 14.538, 13.901], [4.086, 6.574, 8.69], [7.238, 0.078, 5.429], [4.767, 8.639, 4.658], [2.846, 11.941, 3.045], [13.232, 9.933, 14.4], [13.037, 9.571, 12.049], [7.668, 3.246, 7.657], [5.318, 8.147, 9.855], [0.797, 6.035, 10.615], [7.106, 12.415, 5.776], [10.191, 12.35, 1.404], [9.361, 12.253, 8.864], [2.611, 2.754, 1.812], [0.704, 0.284, 3.588], [9.369, 1.528, 7.76], [6.169, 1.462, 1.686], [11.82, 2.162, 12.779], [4.759, 11.247, 11.999], [6.861, 8.983, 8.275], [3.515, 11.87, 5.333], [10.187, 11.687, 12.402], [7.345, 3.952, 9.876], [12.833, 4.484, 5.943], [13.045, 1.802, 9.15], [0.981, 1.87, 11.069], [5.618, 5.519, 2.236], [12.717, 14.582, 7.767], [0.52, 10.237, 11.263], [10.014, 8.798, 0.675], [8.017, 8.718, 2.01], [11.163, 11.328, 3.326], [2.996, 10.862, 8.993], [2.458, 7.874, 7.511], [7.015, 14.585, 10.094], [9.128, 4.59, 13.682], [0.114, 5.8, 6.581], [12.554, 11.414, 6.744], [0.845, 11.175, 8.091], [6.357, 7.234, 13.28], [7.351, 10.985, 2.272], [8.383, 12.928, 13.375], [13.579, 13.396, 3.311], [3.178, 10.482, 13.618], [5.413, 4.964, 6.002], [9.112, 9.769, 11.624], [13.981, 2.469, 5.938], [5.613, 12.886, 9.079], [6.847, 4.951, 13.143], [2.595, 1.919, 12.813], [11.824, 13.549, 0.239], [10.758, 2.221, 1.585], [2.822, 7.47, 5.234], [13.879, 7.703, 3.309], [14.451, 4.025, 13.848], [13.142, 8.476, 8.979], [9.899, 8.058, 13.139], [14.311, 9.938, 2.849], [14.627, 0.563, 14.613], [9.166, 11.649, 6.554], [5.418, 0.855, 11.538], [3.664, 3.138, 8.514], [10.146, 1.055, 11.486], [5.605, 3.038, 4.612], [8.611, 0.361, 3.523], [5.071, 13.043, 14.602]]}}, "notes_on_the_results": {"why_null": "Values of youngs_modulus_gpa, bulk_modulus_gpa and shear_modulus_gpa that aren't known to be sound are left out."}, "run_times": ["melt and quench on a learned NEP in LAMMPS, and an anneal on PET-MAD-S 1.6, of which only 4 hot melts are used here, 6 runs (100 atoms): 727 to 842 s each on 4 vCPUs (Intel Xeon).", "r²SCAN+rVV10 dynamics in the DFT code, for one of a quench's four stages, 16 runs (100 atoms): 172 to 290 s each on one H100.", "r²SCAN+rVV10 relaxation, 4 runs (100 atoms): 373 to 1,116 s each on 8 vCPUs (Intel Xeon).", "r²SCAN optical spectrum and HSE06 levels in the DFT code, 4 runs (100 atoms): 121 to 778 s each on 16 vCPUs (AMD EPYC, Intel Xeon).", "r²SCAN+rVV10 elastic constants in the DFT code, with the ions' moves proposed by the learned potential PET-MAD-S 1.6, 4 runs (100 atoms): 208 to 418 s each on 16 vCPUs (AMD EPYC, Intel Xeon).", "r²SCAN response to a field in the DFT code, 4 runs (100 atoms): 21 to 31 s each on one H100.", "r²SCAN+rVV10 force constants in the DFT code, along moves proposed by the learned potential PET-MAD-S 1.6, 4 runs (100 atoms): 139 to 266 s each on 16 vCPUs (AMD EPYC)."]}